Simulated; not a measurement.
{"film": "amorphous InGaZnO₄ (cooled at 3 K/ps)", "defect": "an added water molecule", "series": "Water molecules in amorphous InGaZnO₄ (cooled at 3 K/ps), from site to site", "method": "Plane-wave PAW DFT in our DFT code, at the one k-point (¼, ¼, ¼) and at the film's own fixed lattice. r²SCAN found the structures, with the middle of a smooth cutoff at 330 eV in the searches and then at 540 eV. HSE06, DD-PBE0 and HISS are single points at those structures, at 510 eV. DD-PBE0 has 1/ε∞ = 0.275 of exact exchange, by the film's calculated ε∞, and HISS is a double range-separated hybrid. An even number of electrons was relaxed without spin, and then tested for a lower magnetic state in r²SCAN, but not in the hybrids. \"HSE06, relaxed\" is no single point, but has each structure converged again in HSE06. At each charge DFT relaxed starting structures about the site. Where a first round of those gave a form of the wanted sort, with an even number of electrons, a learned potential proposed more. The lowest form of that sort was taken, which needn't be the lowest in the cell. Where hops were searched, it then settled, step by step, into any lower minimum that it reaches with its charge kept, either over less than 0.2 eV or, if that minimum is no hop away, by a way no higher than its lowest hop. The film wasn't annealed about it. Only the neutral molecule was searched, whole or split into two hydroxyls. For those, each H in turn was also tried on every O within 6 Å of the chosen one, so they needn't be neighbours. The first starts lay within about 3.5 Å of the chosen O, and were followed wherever they relaxed to. No dispersion correction was added, which would lower a molecule's energy in the film. Its turning and rattling are treated as harmonic vibrations, which is crude in a wide void. A formation energy counts from the free molecule at rest. The edges are from a 2×2×2 mesh through Γ. Electrons that spread over more than a quarter of the atoms are the band's, and give no value. Atoms' charges and spins, lengths and harmonic wavenumbers are r²SCAN's, the last with all but the defect's own atoms held. A free energy adds the ideal gases, those atoms' modes and an O₂'s spin states, less the chosen O's three modes for each O of the film that those atoms include or replace, and no other change in the film's vibrations or edges. To see whether the glass itself had relaxed, each of r²SCAN's forms was undone and relaxed, which can miss a gain. A form one hop away wasn't, and may include one. It's the end of a hop that was recorded, and others may end lower. In, Ga and Zn count as bonded to O, F or N within 2.65, 2.35 and 2.5 Å, and to Cl within 0.35 more. Two anions are bonded within 2.1 Å, or 2.3 with Cl. A metal's count of O leaves out an added O₂. Its bond to O is broken or made if it passes that length by 0.15 Å on both sides. Coordinates are in Å from the middle of the defect's anions, or from the O that has most of a lone hole, as are a form's distances to the chosen site and to other forms. The film's change leaves out any atom that is added or taken out, with its bonds.", "film's_making": "The film is modelled by 8 cubic, periodic and stoichiometric cells of 168 atoms, with no surface and no hydrogen of their own. A learned potential cooled each from a melt, at 3 K/ps from 1,900 to 700 K, at no pressure. r²SCAN relaxed the cells to zero pressure, though a cube keeps a shear stress of about 1 GPa, and aged them: it put a vacancy (neutral, and +2) or a proton at each O, or a hydride beside each metal atom, relaxed, undid that and relaxed again, and kept any form that was over 0.04 eV lower with no O–O or metal–metal bond. A wider search can still find lower ones. A sputtered or ALD film isn't made so, and its structure may differ.", "known_errors": "At 30 sites of ten such defects in three compositions, r²SCAN's search was repeated with up to twice the starts and other random shakes. Of their 55 forms, 51 kept their energy within 0.05 eV. The other four differed by 0.3 to 0.5 eV (20 to 35% of r²SCAN's mean gap), two each way, so a search can miss a lower form. In cells four times as large, relaxed again in r²SCAN at the lower cutoff and with no new search, 55 formation energies moved by 0.13 eV, and 39 levels by 0.12 (root mean squares; both about 9% of that gap). Those of charged added O, of two holes and of two trapped electrons moved by up to 0.5. At the same structures, 16 r²SCAN levels differed in VASP by 0.04 eV, and 47 formation energies by 0.08 (root mean squares; 3 and 6% of that gap).", "lab_check": "No energy or level of this defect in an amorphous film was compared with a measurement, so those and their trends with composition are unchecked. In crystals, the enthalpies of making Zn(OH)₂, GaOOH and In(OH)₃ from their metals' oxides and water vapour were compared with measured ones, at 298 K and with r²SCAN's harmonic modes. HSE06's were 20% off (0.14 eV for each H₂O; a root mean square), within our bar of 0.2 eV, DD-PBE0's 19%, HISS's 18% and r²SCAN's 6%. HSE06's changes between metals were off by 97% of the measured changes (0.2 eV), which misses our bar of 50%, mostly as it binds GaOOH's water too weakly. The other hybrids' were about as far off, and r²SCAN's by 25%.", "cell": {"atoms": "In24 Ga24 Zn24 O96", "side_Å": 12.76, "film's_density_g/cm³": 5.88}, "site": "cell 4, site 124, an O that was chosen beside its cell's widest void", "cell's_gap_eV": {"r²SCAN": 1.55, "HSE06": 2.65, "DD-PBE0": 3.59, "HISS": 3.59, "HSE06, relaxed": 2.69}, "charges": [{"charge": "0", "starting_structures": "179", "it_is": "a whole molecule", "its_anions": [{"atom": "O", "its_metals_(and_how_many_O_each_has)": "Zn at 2.08 Å (5 O)", "Bader_charge_e": -1.28}], "hydrogen": [{"nearest_O_Å": 0.988, "next_O_Å": 1.66, "between_those_O_Å": 2.61, "nearest_O's_metals": "Zn at 2.08 Å (5 O)", "other_H_Å": 1.575, "Bader_charge_e": 0.62}, {"nearest_O_Å": 1.005, "next_O_Å": 1.54, "between_those_O_Å": 2.52, "nearest_O's_metals": "Zn at 2.08 Å (5 O)", "other_H_Å": 1.575, "Bader_charge_e": 0.63}], "from_the_chosen_site_Å": 2.86, "film's_change": {"furthest_move": "O by 0.28 Å"}, "its_own_atoms'_wavenumbers_cm⁻¹": [3232, 2882, 1698, 981, 944, 749, 381, 268, 209], "formation_energy_eV": {"r²SCAN": -0.45, "HSE06": -0.12, "DD-PBE0": -0.14, "HISS": -0.18, "HSE06, relaxed": -0.12}, "to_add_for_a_free_energy_eV": {"against": "0.01 bar of H₂O", "100 °C": 0.86}, "lowest_form_of_the_other_sort": {"it_is": "two hydroxyls", "its_anions": [{"atom": "O", "its_metals_(and_how_many_O_each_has)": "In at 2.11 Å (6 O), In at 2.11 Å (6 O), Zn at 2.31 Å (5 O)", "Bader_charge_e": -1.26}, {"atom": "O", "its_metals_(and_how_many_O_each_has)": "Zn at 1.98 Å (5 O), Zn at 1.98 Å (4 O)", "Bader_charge_e": -1.28}], "hydrogen": [{"nearest_O_Å": 0.977, "next_O_Å": 1.75, "between_those_O_Å": 2.67, "nearest_O's_metals": "Zn at 1.98 Å (5 O), Zn at 1.98 Å (4 O)", "other_H_Å": 2.917, "Bader_charge_e": 0.59}, {"nearest_O_Å": 0.977, "next_O_Å": 2.19, "between_those_O_Å": 3.17, "nearest_O's_metals": "In at 2.11 Å (6 O), In at 2.11 Å (6 O), Zn at 2.31 Å (5 O)", "other_H_Å": 2.917, "Bader_charge_e": 0.61}], "from_the_chosen_site_Å": 2.91, "film's_change": {"furthest_move": "Zn by 0.87 Å", "move_over_0.5_Å": "1 Zn", "bonds_broken": "1 Zn–O", "bonds_made": "1 In–O"}, "atoms_within_3.5_Å_xyz": "H -0.59 1.03 -0.48; O -0.71 1.02 0.49; O 0.71 -1.02 -0.49; Zn 0.60 -0.62 1.45; H 1.63 -0.83 -0.76; Zn -0.16 -0.71 -2.25; O 1.83 1.04 1.68; In -2.58 0.09 0.82; Zn 2.40 1.55 -0.23; O -0.43 1.16 -2.66; In 0.28 2.69 1.31; O -2.75 -0.04 -1.33; O -0.57 -0.50 3.06; O -2.36 -2.06 0.83; O 2.92 0.17 -1.40; O 1.10 -2.51 1.79; O 1.00 3.02 -0.88; O -1.35 -2.24 -2.26", "its_own_atoms'_wavenumbers_cm⁻¹": [3524, 3456, 1115, 1057, 678, 660, 530, 508, 385, 275, 223, 195], "formation_energy_eV": {"r²SCAN": -0.23, "HSE06": 0.16, "DD-PBE0": 0.14, "HISS": 0.09}, "to_add_for_a_free_energy_eV": {"against": "0.01 bar of H₂O", "100 °C": 0.84}}}], "two_hydroxyls_over_the_whole_molecule_eV": {"r²SCAN": 0.23, "HSE06": 0.28, "DD-PBE0": 0.28, "HISS": 0.27}, "notes": ["In the form of the other sort, relaxing in HSE06 led to another structure, with a move of 0.7 Å, so that has no value."], "note_on_the_runs": "A run of rough relaxations has up to four, with the time of all and the steps of the longest.", "run_times": ["rough r²SCAN relaxations of a search, in our DFT code, 48 runs (168 to 171 atoms): 137 to 3,551 s each on 4 vCPUs (AMD EPYC, Intel Xeon).", "relaxations with a learned potential, and not DFT (171 atoms): 8 s on one shared H100.", "r²SCAN relaxation and single point, in our DFT code, 3 runs (168 to 171 atoms): 226 to 263 s each on 8 vCPUs (AMD EPYC).", "single points in HSE06, DD-PBE0, HISS, with the search for lower states, in our DFT code, 2 runs (171 atoms): 43 to 44 s each on one H100.", "HSE06 relaxation and single point, in our DFT code, 2 runs (171 atoms): 26 to 28 s each on one H100.", "r²SCAN force constants by finite differences, in our DFT code, 3 runs (168 to 171 atoms): 194 to 1,831 s each on 8 vCPUs (AMD EPYC, Intel Xeon).", "the molecule H₂O in each method, with its modes, in our DFT code (3 atoms): 227 s on 8 vCPUs (AMD EPYC).", "rough r²SCAN relaxations of a search, in our DFT code (168 atoms): 49 s on 8 vCPUs (AMD EPYC).", "single points in HSE06, DD-PBE0, HISS, with the search for lower states, in our DFT code (168 atoms): 43 s on one H200.", "HSE06 relaxation and single point, in our DFT code (168 atoms): 19 s on one H200.", "single points in r²SCAN, HSE06, DD-PBE0, HISS, with the search for lower states, in our DFT code (168 atoms): 173 s on one H200.", "single points in HSE06, with the search for lower states, in our DFT code (168 atoms): 38 s on one H200."]}